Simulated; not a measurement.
{"formula": "FeIn2SbO7", "space_group": "Imma", "property": "dielectric response", "method": {"name": "r²SCAN+U (U = 2.5 eV on Fe) finite displacements for the vibrations and the Born charges, by forces and Berry phases, and HSE06 perturbation theory for the electronic permittivity, at 0 K, in its magnetic order", "program": "dft", "known_error": "In our tests of this method on magnetic insulators in which HSE06 gave a value, most of them with a U, the electronic permittivity was typically 5% from the measured one (12 crystals, whose mean errors reached 10%), and the static one typically 7% (15, many measured at room temperature, whose mean errors reached 21%)."}, "notes": ["Perturbation theory here doesn't take r²SCAN with spin, so the electronic permittivity is HSE06's, on the same structure.", "The indices and the reflectance, at normal incidence, hold well below the gap and above the vibrations, and the polarisability is by Clausius and Mossotti's relation. A single permittivity is a mean over directions, and the single index and the reflectance follow from the mean electronic permittivity. The principal indices are listed lowest first, and the birefringence is their spread.", "Tensors have x along a and y in the plane of a and b, and a Born tensor is that of the atom at its site's listed position, with a row for each direction of the field. An element's sites are numbered in the structure's order.", "The listed frequencies are harmonic, at Γ and transverse, with each degenerate set given once. Stability away from Γ wasn't calculated.", "The values leave out spin–orbit coupling.", "The remaining notes are on the crystal's structure and ground state.", "In our tests on oxides, the gap in r²SCAN with a U missed measured ones by 0.5 eV on average, and was about as often too wide as too narrow.", "r²SCAN+U can choose the wrong magnetic order, or give one to a crystal that really has none."], "caution": "Some of these results are doubtful; see the notes after them.", "values": {"static_permittivity": 26.7, "electronic_permittivity": 4.58, "ionic_permittivity": 22.1, "refractive_index": 2.14, "principal_refractive_indices": [2.134, 2.135, 2.149], "birefringence": 0.015, "reflectance_below_the_gap": 0.132, "electronic_polarisability_Å3_per_formula_unit": 16.6, "static_permittivity_tensor": [[31.3, 0, 0], [0, 22.2, 0], [0, 0, 26.4]], "electronic_permittivity_tensor": [[4.62, 0, 0], [0, 4.56, 0], [0, 0, 4.56]], "born_charges_e": [{"site": "Fe", "mean": 3.81, "tensor": [[3.64, 0, 0.65], [0, 4.03, 0], [0.69, 0, 3.77]]}, {"site": "In1", "mean": 3.68, "tensor": [[3.69, 0, 0], [0, 3.62, 0.24], [0, 0.26, 3.72]]}, {"site": "In2", "mean": 3.62, "tensor": [[3.45, 0, 0.11], [0, 3.85, 0], [0.13, 0, 3.56]]}, {"site": "Sb", "mean": 4.89, "tensor": [[5.1, 0, 0], [0, 4.66, 0.35], [0, 0.2, 4.91]]}, {"site": "O1", "mean": -2.41, "tensor": [[-3.02, 0, 0], [0, -1.88, 0], [0, 0, -2.33]]}, {"site": "O2", "mean": -2.33, "tensor": [[-1.76, 0, 0], [0, -3.12, 0], [0, 0, -2.12]]}, {"site": "O3", "mean": -2.19, "tensor": [[-2.19, 0, 0], [0, -2.18, 0], [0, 0, -2.21]]}, {"site": "O4", "mean": -2.27, "tensor": [[-2.22, -0.09, 0.37], [-0.1, -2.25, 0.37], [0.38, 0.37, -2.33]]}], "infrared_active_frequencies_cm-1": [53, 58, 84, 94, 101, 105, 137, 142, 142, 161, 181, 193, 212, 213, 228, 245, 251, 269, 291, 313, 315, 341, 350, 357, 398, 429, 440, 453, 498, 505, 538, 656, 696, 700, 844], "permittivity_that_each_adds": [0.46, 0.1, 3.08, 4.87, 2.5, 0.61, 0.57, 0.54, 0.15, 0.54, 0.18, 0.04, 0.4, 0.63, 0.5, 0.42, 0.61, 0.46, 0.99, 0.03, 0.21, 1.07, 0.14, 1.02, 1.0, 0.0, 0.17, 0.17, 0.06, 0.04, 0.1, 0.2, 0.1, 0.09, 0.04], "other_optical_frequencies_cm-1": [47, 101, 111, 159, 161, 194, 205, 230, 251, 282, 295, 310, 337, 354, 392, 403, 434, 479, 485, 488, 515, 549, 604, 649, 742, 747, 787, 866], "highest_polar_longitudinal_frequency_cm-1": 864}, "structure": {"cell": {"a": 7.099, "b": 7.174, "c": 10.047}, "sites": [["Fe", "4c", 0.25, 0.25, 0.25], ["In", "4a", 0, 0, 0], ["In", "4d", 0.25, 0.25, 0.75], ["Sb", "4b", 0, 0, 0.5], ["O", "4e", 0, 0.25, 0.1502], ["O", "4e", 0, 0.25, 0.576], ["O", "4e", 0, 0.25, 0.8678], ["O", "16j", 0.2051, 0.0322, 0.372]], "relaxed_in": "r²SCAN+U (U = 2.5 eV on Fe)", "starting_structure": "a calculated one from the Alexandria database"}, "ground_state": {"method": "r²SCAN+U", "program": "dft", "energy_above_hull_meV_per_atom": 84, "magnetic_order": "antiferromagnetic"}, "notes_on_the_results": {"notes": ["Of the 22.1 that the ions add to the mean permittivity, 4.87 comes from the vibration at 94 cm⁻¹ (kinetic energy 53% In, 25% O and 14% Fe), 3.08 from that at 84 cm⁻¹ (62% In, 20% Sb and 10% O) and 2.50 from that at 101 cm⁻¹ (52% In, 35% Sb and 11% O). The lowest vibration that adds 0.1 or more is at 53 cm⁻¹ (99% In), and adds 0.46. The polar vibrations' mean frequency, weighted by what each adds and taken over inverse squares, is 115 cm⁻¹.", "The lowest optical vibration's kinetic energy is 99% In, and the highest one's 100% O.", "Where the gap without exact exchange is narrow or closed, as it is here, HSE06's electronic permittivity can be far off.", "The structure's symmetry forbids piezoelectricity.", "For comparison, the crystal was relaxed again and calculated wholly in PBEsol, with a U of 3.5 eV on Fe. Its volume there is 0.2% larger. Its gap on the k-mesh is then 0.32 eV. That gives a mean electronic permittivity of 5.93 and a static one of 29.3, with the lowest vibration at 51 cm⁻¹. That relaxation, and any run in PBEsol with phonons or Berry phases, count in this record's times, but not in its values."]}, "run_times": {"this_property": ["r²SCAN+U finite-difference Γ-point phonons with their ground state (22 atoms, 108 k-points, spin-polarised): 18 min on 16 vCPUs (Intel Xeon).", "r²SCAN+U single point with Berry-phase polarisation, 24 runs (22 atoms, 6×6×6 k-mesh, spin-polarised): 31 s to 5.6 min each on 16 vCPUs, summing to 32 min.", "HSE06 single point (22 atoms, 3×3×3 k-mesh, spin-polarised): 48 s on 16 vCPUs (Intel Xeon).", "HSE06 DFPT permittivity and Born charges with their ground state (22 atoms, 3×3×3 k-mesh, further k-points of its own for the field's response, spin-polarised): 18 min on 32 vCPUs (Intel Xeon).", "PBEsol+U single point, 4 runs (22 atoms, spin-polarised): from 7 s (3×3×3 k-mesh, light settings) to 15 s (48 k-points) on 4 vCPUs (AMD EPYC), summing to 46 s.", "PBEsol+U single point, 2 runs (22 atoms, spin-polarised): 9 s (144 k-points) and 18 s (6×6×6 k-mesh) on 16 vCPUs.", "PBEsol+U search for the lowest filling of the orbitals, 2 runs (22 atoms, 2×2×2 k-mesh, spin-polarised, light settings): 7 s each on 4 vCPUs (AMD EPYC).", "PBEsol+U relaxation (22 atoms, 72 k-points, spin-polarised, 5 steps): 17 s on 16 vCPUs (AMD EPYC).", "PBEsol+U single point with band energies, 3 runs (22 atoms, 144 k-points, spin-polarised): from 10 s (bands at 17 k-points) to 40 s (bands at 142 k-points) on 16 vCPUs, summing to 63 s.", "PBEsol+U DFPT Γ-point phonons, permittivity and Born charges with their ground state (22 atoms, 144 k-points, 6×6×6 k-mesh for the density and further k-points of its own for the field's response, spin-polarised): 16 min on 16 vCPUs (Intel Xeon).", "Together these used 28 vCPU-hours."]}}